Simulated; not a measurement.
{"formula": "Sc4Rh3Ag", "space_group": "P4/mmm", "property": "Bader charges", "method": {"name": "r²SCAN, with Bader's analysis of the density", "program": "our DFT code", "known_error": "In our tests on over 100 crystals, our DFT code's and VASP's mean charges of an element differed by 0.01 e in the median, and by about 0.3 e at most, in perchlorates, where our DFT code's match a calculation with all the electrons."}, "notes": ["Sites are numbered by element in the order of the structure's list, and are given only where an element's atoms differ by 0.05 e or more.", "A Bader charge is not an oxidation state: in a salt it's usually smaller, and in an alloy it also counts how the atoms share the space.", "Our own script averages the atoms' charges, and gives any maximum of the density on a bond between two like atoms of a non-metal or metalloid to those atoms.", "Electrons between the atoms, as in an electride, count as an atom's unless the density has a maximum there."], "structure": {"cell": {"a": 3.195, "c": 13.642}, "sites": [["Sc", "2g", 0, 0, 0.119], ["Sc", "2g", 0, 0, 0.3575], ["Rh", "1c", 0.5, 0.5, 0], ["Rh", "2h", 0.5, 0.5, 0.2407], ["Ag", "1d", 0.5, 0.5, 0.5]], "relaxed_in": "r²SCAN", "starting_structure": "a calculated one from the Alexandria database"}, "values": {"mean_charges_e": {"Sc": 1.56, "Rh": -1.68, "Ag": -1.2}, "charges_of_unlike_sites_e": {"Rh1": -1.62, "Rh2": -1.71}, "mean_basin_volumes_Å3": {"Sc": 10.6, "Rh": 23.8, "Ag": 25.4}}, "ground_state": {"method": "r²SCAN", "program": "our DFT code", "energy_above_hull_meV_per_atom": 2, "magnetic_order": "none"}, "run_times": {"this_property": ["Our DFT code, r²SCAN single point with Bader charges (8 atoms, 676 k-points): 17 s on 4 vCPUs (AMD EPYC)."]}}